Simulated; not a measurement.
{"formula": "La4Au", "space_group": "I4/m", "property": "electric field gradients and quadrupole couplings", "method": {"name": "r²SCAN", "program": "dft", "known_error": "These runs use the DFT code's usual PAW data, as the ground state did."}, "notes": ["The gradients are for atoms at rest. Vzz is the tensor's principal value of largest size. A coupling is the size of eQVzz/h, for the isotope's tabulated quadrupole moment Q (Stone, IAEA, INDC(NDS)-0833, 2021).", "Spin–orbit coupling is left out, which can move the gradients at and beside Au. In our tests it moved some heavy elements' by next to nothing, and Bi's in Bi₂Se₃ by over half.", "The gradients are those of the magnetic state, whose order, uneven filling of the orbitals or slight distortion can give a site a gradient or an asymmetry that the structure's symmetry forbids. Where it makes a site's atoms differ, the largest is given. An NQR line leaves out the hyperfine field of that order, which would split it."], "caution": "Some of these results are doubtful; see the notes after them.", "values": {"sites": {"La": {"Vzz_1e21_V_per_m2": 7.69, "asymmetry": 0.25, "isotope": "139La", "quadrupole_coupling_size_MHz": 38.3, "highest_NQR_line_MHz": 8.15}, "Au": {"Vzz_1e21_V_per_m2": 8.3, "asymmetry": 0.0, "Vzz_axis": "along c", "isotope": "197Au", "quadrupole_coupling_size_MHz": 110, "highest_NQR_line_MHz": 54.9}}}, "structure": {"cell": {"a": 9.401, "c": 3.848}, "sites": [["La", "8h", 0.2355, 0.4241, 0], ["Au", "2a", 0, 0, 0]], "relaxed_in": "r²SCAN", "starting_structure": "a calculated one from the Alexandria database"}, "ground_state": {"method": "r²SCAN", "program": "dft", "energy_above_hull_meV_per_atom": null, "magnetic_order": "antiferromagnetic"}, "notes_on_the_results": {"notes": ["The gradient at Au is less sure than the known error says. Those of linear gold(I) were 11 to 38% too small, and those of square-planar gold(III) up to 1.9 mm/s off, most of all where the measured one is near zero.", "At La, a coarser mesh of k-points may change the gradient by up to a quarter, or by 0.04 × 10²¹ V/m² where it is small.", "The remaining notes are on the crystal's structure and ground state.", "Only some starts reach its moments, and DFT often gives such a metal moments that the real one lacks, so this one's may not be real.", "We don't give the energy above the hull, which is in doubt."]}, "run_times": {"this_property": ["r²SCAN single point with electric field gradients (5 atoms, 3,000 k-points, spin-polarised): 3.3 min on 16 vCPUs (Intel Xeon).", "r²SCAN single point with electric field gradients on a coarser k-mesh as a check (5 atoms, 1,296 k-points, spin-polarised): 18 min on 4 vCPUs (Intel Xeon).", "Together these used 2.1 vCPU-hours."]}}